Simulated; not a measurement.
{"formula": "Ba3SbO6", "space_group": "R-3", "property": "magnetic ordering temperature, exchange couplings and magnons", "method": {"name": "r²SCAN linear response, with a classical Monte Carlo", "program": "The DFT code and UppASD 6.0.2"}, "notes": ["These values belong to the calculated collinear order, which may well not be the real one, and another order would have others.", "The spins are turned slightly, with all the electrons free to relax, and the energy is mapped on E = −Σ J e·e over pairs of unit vectors, so a positive J favours parallel spins.", "The Curie–Weiss temperature is much rougher than an ordering temperature, and can have the wrong sign where couplings compete.", "A coupling's neighbours are the number of such pairs that an atom of its first site has, on average.", "The values leave out spin–orbit coupling.", "The remaining notes are on the crystal's structure and ground state.", "r²SCAN can give a metal moments that are too large, or that the real one lacks, and can choose the wrong order."], "caution": "Some of these results are doubtful; see the notes after them.", "values": {"curie_temperature_K": 79, "mean_field_temperature_K": 128, "curie_weiss_temperature_K": 128, "model_keeps_the_order": true, "magnon_bandwidth_meV": 564, "spin_wave_stiffness_meV_Å2": 518, "exchange_stiffness_pJ_per_m": 1.2, "mean_spins_with_what_they_induce_μB": {"O": 0.17}, "chief_couplings": [{"pair": "O–O", "distance_Å": 2.81, "neighbours": 2, "J_meV": 4.9}, {"pair": "O–O", "distance_Å": 2.83, "neighbours": 2, "J_meV": 3.4}, {"pair": "O–O", "distance_Å": 3.45, "neighbours": 2, "J_meV": 0.6}, {"pair": "O–O", "distance_Å": 3.59, "neighbours": 1, "J_meV": 0.6}, {"pair": "O–O", "distance_Å": 3.87, "neighbours": 2, "J_meV": 0.05}, {"pair": "O–O", "distance_Å": 3.99, "neighbours": 1, "J_meV": 9.2}, {"pair": "O–O", "distance_Å": 3.99, "neighbours": 1, "J_meV": 0.4}, {"pair": "O–O", "distance_Å": 4.63, "neighbours": 2, "J_meV": 0.9}, {"pair": "O–O", "distance_Å": 5.04, "neighbours": 2, "J_meV": 0.6}, {"pair": "O–O", "distance_Å": 5.18, "neighbours": 1, "J_meV": 1.6}, {"pair": "O–O", "distance_Å": 5.18, "neighbours": 1, "J_meV": 0.6}]}, "structure": {"cell": {"a": 6.397, "c": 14.842}, "sites": [["Ba", "3a", 0, 0, 0], ["Ba", "6c", 0, 0, 0.2596], ["Sb", "3b", 0, 0, 0.5], ["O", "18f", 0.053, 0.276, 0.5779]], "relaxed_in": "r²SCAN", "starting_structure": "a calculated one from the Alexandria database"}, "ground_state": {"method": "r²SCAN", "program": "dft", "energy_above_hull_meV_per_atom": 78, "magnetic_order": "ferromagnetic", "kind_of_order_is_decided_in_this_method": false}, "notes_on_the_results": {"notes": ["No d or f shell in it has a moment of over 0.25 μB, so the model takes the atoms with the largest moments for its spins. Such moments needn't act as rigid spins, so its temperatures may be far off.", "An oxide or a halide without a gap is often a false metal, whose couplings can be far from the real crystal's.", "In this calculation it is a metal.", "All of one atom's couplings add up to: O +33.0 meV. The model fades them out between 12 and 24 Å, and each sum is of the faded ones, though the chief couplings are given whole.", "In the model this order is stable against every small turn, so no spiral, canting or other order lies lower.", "Moments this small change their size as they turn, which the model leaves out, so the temperatures may be wrong by a factor of two or more.", "The magnons are from linear spin-wave theory without anisotropy. The higher magnons would be broadened by the electrons' spin flips. The model holds these small moments at a fixed size, so its magnons may be far off.", "The response is on a k-mesh of 512 points, with a smearing of 0.1 eV.", "A metal's distant couplings converge slowly. In our test on 142 metals of up to 16 atoms, by the force theorem, a k-mesh 1.5 times as fine, with the couplings faded out by 36 Å, changed the mean-field temperature by a median 1%. It changed those stiffnesses and magnon speeds that we would give as values by a median 3%, and one in ten by over 14%, and it reversed the order's stability against small turns in 9 of the metals.", "The remaining notes are on the crystal's structure and ground state.", "Another structure of this formula, one from Alexandria in space group P2_1/c, lies 6 meV per atom below the crystal.", "The magnetic order is undecided, since a rougher run with opposed spins, which are slight within the atomic spheres, ended near or below parallel spins and wasn't followed up.", "The crystal's carriers and moments are those of holes in its anions' p bands. A functional without exact exchange spreads such holes too far, and so can a hybrid on the same symmetric structure. A real crystal would probably trap them, on single anions or in bonds between two, and not be a magnetic metal."]}, "run_times": {"this_property": ["r²SCAN single point (10 atoms, 98 k-points, spin-polarised, light settings): 12 s on 4 vCPUs (Intel Xeon).", "r²SCAN single point with exchange couplings (10 atoms, 8×8×8 k-mesh, spin-polarised): 10 min on 8 vCPUs (Intel Xeon).", "UppASD, classical Heisenberg Monte Carlo temperature scan with the model's ground state and spin waves (6 spins and 5,916 couplings per cell, supercells of some thousands of spins): 5.8 min on 2 vCPUs (Intel Xeon).", "Together these used 94 vCPU-minutes."]}}